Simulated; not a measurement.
{"formula": "AgSnTeO6", "space_group": "C2/c", "property": "dielectric response", "method": {"name": "r²SCAN finite displacements for the vibrations and the Born charges, by forces and Berry phases, and HSE06 perturbation theory for the electronic permittivity, at 0 K, in its magnetic order and averaged over that order's domains", "program": "dft", "known_error": "In our tests of this method on magnetic insulators in which HSE06 gave a value, most of them with a U, the electronic permittivity was typically 5% from the measured one (12 crystals, whose mean errors reached 10%), and the static one typically 7% (15, many measured at room temperature, whose mean errors reached 21%), but no tested crystal had a moment on a 4d or 5d metal."}, "notes": ["Perturbation theory here doesn't take r²SCAN with spin, so the electronic permittivity is HSE06's, on the same structure.", "The indices and the reflectance, at normal incidence, hold well below the gap and above the vibrations, and the polarisability is by Clausius and Mossotti's relation. A single permittivity is a mean over directions, and the single index and the reflectance follow from the mean electronic permittivity. The principal indices are listed lowest first, and the birefringence is their spread.", "Tensors have x along a and y in the plane of a and b, and a Born tensor is that of the atom at its site's listed position, with a row for each direction of the field. An element's sites are numbered in the structure's order.", "The listed frequencies are harmonic, at Γ and transverse, with each degenerate set given once. Stability away from Γ wasn't calculated.", "The values leave out spin–orbit coupling.", "The remaining notes are on the crystal's structure and ground state.", "r²SCAN can choose the wrong magnetic order, or give one to a crystal that really has none."], "caution": "Some of these results are doubtful; see the notes after them.", "structure": {"cell": {"a": 5.2, "b": 9.409, "c": 9.543, "beta": 91.58}, "sites": [["Ag", "4a", 0, 0, 0], ["Sn", "4e", 0, 0.3049, 0.25], ["Te", "4e", 0, 0.6352, 0.25], ["O", "8f", 0.1466, 0.4796, 0.36], ["O", "8f", 0.1772, 0.2248, 0.8605], ["O", "8f", 0.1978, 0.149, 0.3668]], "relaxed_in": "r²SCAN", "starting_structure": "a calculated one from the Alexandria database"}, "values": {"static_permittivity": 10.6, "electronic_permittivity": 4.92, "ionic_permittivity": 5.72, "refractive_index": 2.22, "principal_refractive_indices": [2.09, 2.19, 2.366], "birefringence": 0.276, "reflectance_below_the_gap": 0.143, "electronic_polarisability_Å3_per_formula_unit": 15.8, "static_permittivity_tensor": [[12.2, 0, 0.5], [0, 9.66, 0], [0.5, 0, 10.1]], "electronic_permittivity_tensor": [[5.41, 0, 0.34], [0, 4.37, 0], [0.34, 0, 4.98]], "born_charges_e": [{"site": "Ag", "mean": 2.53, "tensor": [[2.91, -0.63, 0.16], [-0.56, 2.0, -0.13], [0.25, 0.43, 2.67]]}, {"site": "Sn", "mean": 4.12, "tensor": [[3.87, 0, 0.12], [0, 5.23, 0], [1.0, 0, 3.25]]}, {"site": "Te", "mean": 5.34, "tensor": [[6.9, 0, 0.21], [0, 4.43, 0], [-1.6, 0, 4.69]]}, {"site": "O1", "mean": -2.08, "tensor": [[-2.15, 0.11, -1.01], [-0.02, -2.21, -0.11], [-0.86, 0.13, -1.89]]}, {"site": "O2", "mean": -1.95, "tensor": [[-2.27, 0.38, 0.19], [0.43, -1.95, 0.55], [0.22, 0.34, -1.62]]}, {"site": "O3", "mean": -1.96, "tensor": [[-2.41, 0.1, 0.57], [-0.09, -1.67, 0.41], [0.81, 0.54, -1.79]]}], "infrared_active_frequencies_cm-1": [89, 96, 128, 134, 151, 160, 174, 194, 209, 262, 275, 295, 312, 315, 321, 474, 476, 510, 532, 548, 565, 574, 624, 632, 651, 661, 686], "permittivity_that_each_adds": [0.18, 0.17, 0.23, 0.06, 0.47, 0.35, 0.0, 0.02, 0.07, 0.03, 0.52, 0.34, 0.37, 0.01, 0.24, 0.12, 0.54, 0.42, 0.78, 0.42, 0.1, 0.03, 0.02, 0.14, 0.01, 0.05, 0.01], "other_optical_frequencies_cm-1": [51, 63, 104, 125, 215, 222, 266, 278, 297, 318, 327, 336, 441, 474, 512, 543, 556, 561, 577, 615, 635, 639, 661, 684], "highest_polar_longitudinal_frequency_cm-1": 709}, "ground_state": {"method": "r²SCAN", "program": "dft", "energy_above_hull_meV_per_atom": 40, "magnetic_order": "antiferromagnetic"}, "notes_on_the_results": {"notes": ["Of the 5.72 that the ions add to the mean permittivity, 0.78 comes from the vibration at 532 cm⁻¹ (kinetic energy 81% O and 11% Sn), 0.54 from that at 476 cm⁻¹ (93% O) and 0.52 from that at 275 cm⁻¹ (54% Sn, 31% O and 12% Te). The lowest vibration that adds 0.1 or more is at 89 cm⁻¹ (92% Ag), and adds 0.18. The polar vibrations' mean frequency, weighted by what each adds and taken over inverse squares, is 216 cm⁻¹.", "The lowest optical vibration's kinetic energy is 39% Sn, 33% Te and 28% O, and the highest one's 99% O.", "Where the gap without exact exchange is narrow or closed, as it is here, HSE06's electronic permittivity can be far off.", "The structure's symmetry forbids piezoelectricity.", "For comparison, the crystal was relaxed again and calculated wholly in PBEsol, with a U of 5 eV on Ag. Its volume there is 0.7% larger. Its gap on the k-mesh is then 0.69 eV. That gives a mean electronic permittivity of 8.75 and a static one of 15.0, with the lowest vibration at 49 cm⁻¹. That relaxation, and any run in PBEsol with phonons or Berry phases, count in this record's times, but not in its values.", "The remaining notes are on the crystal's structure and ground state.", "The crystal's relaxation began in space group P-31c with 18 atoms in the primitive cell, and didn't keep that symmetry.", "Against the structure on which the magnetic orders were first compared, the lowest one's relaxation strains the crystal by up to 2.6% and shifts atoms by up to 0.35 Å.", "Without a U, the gap in r²SCAN of a compound with moments on an open d shell can be several times too narrow."]}, "run_times": {"this_property": ["r²SCAN finite-difference Γ-point phonons with their ground state (18 atoms, 160 k-points, spin-polarised): 46 min on 16 vCPUs (Intel Xeon).", "r²SCAN single point with Berry-phase polarisation, 55 runs (18 atoms, 196 k-points, spin-polarised): 22 s to 1.7 min each on 16 vCPUs, summing to 54 min.", "HSE06 single point (18 atoms, 40 k-points, spin-polarised): 53 s on 16 vCPUs (AMD EPYC).", "HSE06 DFPT permittivity and Born charges with their ground state (18 atoms, 40 k-points, further k-points of its own for the field's response, spin-polarised): 29 min on 32 vCPUs (Intel Xeon).", "PBEsol+U single point, 4 runs (spin-polarised): from 19 s (36 atoms, 24 k-points) to 71 s (36 atoms, 96 k-points) on 16 vCPUs (AMD EPYC), summing to 2.5 min.", "PBEsol+U search for the lowest filling of the orbitals (36 atoms, 9 k-points, spin-polarised, light settings): 55 s on 4 vCPUs (AMD EPYC).", "PBEsol+U relaxation, 2 runs (36 atoms, spin-polarised): 1.7 min (80 k-points, 2 steps) and 1.8 min (45 k-points, 8 steps) on 16 vCPUs (AMD EPYC).", "PBEsol+U single point with band energies, 3 runs (18 atoms, 160 k-points, spin-polarised): from 37 s (bands at 68 k-points) to 91 s (bands at 291 k-points) on 16 vCPUs (AMD EPYC), summing to 3.0 min.", "PBEsol+U DFPT Γ-point phonons, permittivity and Born charges with their ground state (18 atoms, 160 k-points, further k-points of its own for the field's response, spin-polarised): 8.9 min on 16 vCPUs (AMD EPYC).", "Together these used 47 vCPU-hours."]}}